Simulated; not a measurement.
{"formula": "TaFeRhPt", "space_group": "Pmmm", "property": "magnetic ground state among collinear orders", "method": {"name": "r²SCAN", "program": "dft", "known_error": "On metals of V to Ni other than oxides and halides in our tests, it told rightly whether a magnet has a net moment or is an antiferromagnet in 82 of 96, made strong magnets' net moments 14% too large on average, and gave moments to 13 of 22 that have no magnetic order. Its competing phases and elements may have used any of our builds. Put on one zero, their energies agreed within 0.13 meV per atom in nine of ten, but about one magnetic run in fifty ended in another state."}, "notes": ["The moments are spins alone, and a site's is that within a sphere whose radius is about 0.4 of its atom's shortest bond.", "The values with spin–orbit coupling rest on a further run, with no atom moved and the spins started along c. All the others leave it out.", "Moments that are too large can reverse the polarisation's sign, as they do in iron.", "r²SCAN puts the magnetic metals Cr, Fe and Co too low in energy beside many of their compounds, so one that has been made can seem unstable, most of all where that element is among its competing phases.", "In our tests r²SCAN made most magnetic metals' net moments too large, a few by over half. A weak moment can be several times too large, and even a large one may not be real."], "caution": "Some of these results are doubtful; see the notes after them.", "structure": {"cell": {"a": 3.817, "b": 3.831, "c": 3.943}, "sites": [["Ta", "1a", 0, 0, 0], ["Fe", "1d", 0.5, 0, 0.5], ["Rh", "1f", 0.5, 0.5, 0], ["Pt", "1g", 0, 0.5, 0.5]], "relaxed_in": "r²SCAN", "starting_structure": "a calculated one from the Alexandria database"}, "values": {"magnetic_order": "ferromagnetic", "kind_of_order_is_decided_in_this_method": true, "net_moment_μB_per_formula_unit": 1.92, "magnetisation_T": 0.39, "site_moments_μB": {"Ta": -0.45, "Fe": 2.61, "Rh": 0.11, "Pt": 0.05}, "spin_polarisation_at_fermi_level_percent": -69, "with_spin_orbit": {"sizes_of_spin_moments_μB": {"Ta": 0.43, "Fe": 2.61}, "net_spin_moment_μB_per_formula_unit": 1.95}, "without_it_on_the_same_k_points": {"sizes_of_spin_moments_μB": {"Ta": 0.45, "Fe": 2.61}, "net_spin_moment_μB_per_formula_unit": 1.92}, "list_of_orders": [{"order": "parallel spins", "energy_meV_per_magnetic_atom": 0}, {"order": "spins opposed in 1/4 of the Fe–Fe pairs at 3.82 Å and none at 3.95 Å", "energy_meV_per_magnetic_atom": 41}, {"order": "spins opposed in half of the Fe–Fe pairs at 3.82 Å and none at 3.95 Å", "energy_meV_per_magnetic_atom": 59}, {"order": "spins opposed in none of the Fe–Fe pairs at 3.82 Å and all at 3.95 Å", "energy_meV_per_magnetic_atom": 185}, {"order": "spins opposed in all of the Fe–Fe pairs at 3.82 Å and none at 3.95 Å", "energy_meV_per_magnetic_atom": 199}]}, "ground_state": {"method": "r²SCAN", "program": "dft", "energy_above_hull_meV_per_atom": 16}, "notes_on_the_results": {"notes": ["By their coarse meshes of k-points, the list's energies can be several meV off.", "The polarisation is averaged over about 0.1 eV, and is negative since it favours the minority spin.", "The opposed moments on Ta are too small to count in the order's name, and over 0.5 μB they would make it ferrimagnetic.", "This is the lowest state found from 11 collinear starts. The list's distances and energies, per Fe, are from rougher runs with fewer k-points, on the structure relaxed from parallel spins. With the two compared states relaxed and with the full k-points, the best other state of short period (spins opposed in half of the pairs at 3.82 Å and none at 3.95 Å) lies 57 meV per Fe higher. An order that turns over less often, as with two layers up and two down, or unevenly, as with one spin in four, lies closer to parallel spins, at +41 meV per Fe in the rougher runs, but isn't counted as the best other state. The list leaves out further states, from +169 up."]}}